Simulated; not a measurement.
{"formula": "TlAgTeO3", "space_group": "Iba2", "property": "band gap", "method": {"name": "HSE06, without phonons or spin–orbit coupling, but for the values that name the coupling", "program": "dft", "known_error": "In our tests on 80 compounds of Cu or Ag, HSE06 missed the measured gap by 0.35 eV on average, and was usually too narrow."}, "notes": ["HSE06's band edges were sought on its k-mesh, at points where the ground state's bands lie at or near their edges, and where its own levels pointed to a narrower gap. So a place that symmetry doesn't fix is usually taken from those bands, and is only rough.", "The change that spin–orbit coupling makes to the gap is from HSE06 made self-consistent with it.", "HSE06's band edges weren't searched for again with the coupling, so its gap with that may really be narrower.", "Coordinates of k are in the reciprocal axes of the conventional cell."], "caution": "The crystal's structure or ground state is in some doubt; see the notes after the results.", "values": {"band_gap_eV": 3.28, "gap_type": "indirect", "valence_top_at": "near k = (0, 0, 0.33)", "conduction_bottom_at": "near k = (0, 0.34, 0.4)", "least_direct_gap_eV": 3.32, "least_direct_gap_at": "near k = (0, 0.34, 0.4)", "band_gap_with_spin_orbit_eV": 3.15, "least_direct_gap_with_spin_orbit_eV": 3.19}, "structure": {"cell": {"a": 11.119, "b": 14.885, "c": 5.036}, "sites": [["Tl", "8c", 0.1172, 0.0915, 0], ["Ag", "8c", 0.1138, 0.2385, 0.4719], ["Te", "8c", 0.133, 0.3961, 0.9539], ["O", "8c", 0.1082, 0.2721, -0.0046], ["O", "8c", 0.1532, 0.3941, 0.5825], ["O", "8c", 0.2019, 0.0995, 0.536]], "relaxed_in": "r²SCAN+rVV10", "starting_structure": "a calculated one from the Materials Project"}, "ground_state": {"method": "r²SCAN+rVV10", "program": "dft", "energy_above_hull_meV_per_atom": 50, "band_gap_eV": 2.56, "band_gap_with_spin_orbit_eV": 2.42, "magnetic_order": "none"}, "notes_on_the_results": {"notes": ["At their nearest, the two edges' k-points lie 0.16 Å⁻¹ apart.", "The remaining notes are on the crystal's structure and ground state.", "The ground state's band edges weren't searched for again with spin–orbit coupling, so its gap with that may be too wide."]}, "run_times": {"this_property": ["HSE06 single point with band energies, 2 runs (24 atoms): 43 s (16 k-points, bands at 2 k-points) and 72 s (24 k-points, bands at 6 k-points) on 16 vCPUs (AMD EPYC).", "HSE06+SOC single point with band energies (24 atoms, 16 k-points, bands at 2 k-points): 3.6 min on 32 vCPUs (AMD EPYC).", "Together these used 2.4 vCPU-hours."]}}